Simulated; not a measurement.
{"formula": "FrNbS4", "space_group": "C2/c", "property": "electric field gradients and quadrupole couplings", "method": {"name": "r²SCAN+rVV10", "program": "dft", "known_error": "In our tests on 74 crystals, 83 quadrupole couplings of various elements lay typically 10% from the measured ones, and within 25% four times in five, though small ones can be far off."}, "notes": ["The gradients are for atoms at rest. Vzz is the tensor's principal value of largest size. A coupling is the size of eQVzz/h, for the isotope's tabulated quadrupole moment Q (Stone, IAEA, INDC(NDS)-0833, 2021). A site's number counts its element's sites in the structure's order.", "We haven't compared a gradient at Fr with measurement, so the known error doesn't cover it.", "The values leave out spin–orbit coupling.", "The remaining notes are on the crystal's structure and ground state.", "Nearly all the compounds of Fr from which the hull is built are copies of like elements' compounds, so a missing competing phase is likelier than usual.", "The gap in r²SCAN+rVV10 is typically 20 to 30% too narrow, by our tests."], "caution": "The crystal's structure or ground state is in some doubt; see the notes after the results.", "values": {"sites": {"Fr": {"Vzz_1e21_V_per_m2": -9.0, "asymmetry": 0.68}, "Nb": {"Vzz_1e21_V_per_m2": -3.64, "asymmetry": 0.65, "Vzz_axis": "at 66° to its shortest bond (to S)", "isotope": "93Nb", "quadrupole_coupling_size_MHz": 28.1, "highest_NQR_line_MHz": 4.53}, "S1": {"Vzz_1e21_V_per_m2": 21.8, "asymmetry": 0.49, "isotope": "33S", "quadrupole_coupling_size_MHz": 36.6, "highest_NQR_line_MHz": 19.0}, "S2": {"Vzz_1e21_V_per_m2": -4.77, "asymmetry": 0.77, "isotope": "33S", "quadrupole_coupling_size_MHz": 8.0, "highest_NQR_line_MHz": 4.38}}}, "structure": {"cell": {"a": 8.422, "b": 14.618, "c": 6.559, "beta": 89.83}, "sites": [["Fr", "4e", 0, 0.1328, 0.25], ["Nb", "4e", 0, 0.5532, 0.25], ["S", "8f", 0.0835, 0.2989, 0.6346], ["S", "8f", 0.1937, 0.4917, 0.4677]], "relaxed_in": "r²SCAN+rVV10", "starting_structure": "a guess, made by putting other elements into another crystal's structure, with its cell estimated from like compounds, by learned potentials and a fit to DFT's volumes"}, "ground_state": {"method": "r²SCAN+rVV10", "program": "dft", "energy_above_hull_meV_per_atom": 75, "magnetic_order": "none"}, "notes_on_the_results": {"notes": ["By Löwdin's projections, Nb's d orbitals hold 3.81 electrons, and dxy + dx²−y² − (dxz + dyz)/2 − dz² is −0.02, with z along the axis of Vzz. These counts move charge from anions to cations, so they compare only between sites with like neighbours, and to about 0.03 electron. A positive imbalance makes Vzz more positive, but uneven p orbitals, which aren't counted, often outweigh it.", "The remaining notes are on the crystal's structure and ground state.", "Started from a learned potential's guess instead, DFT relaxes the crystal into another form, with space group C2/c and 29.96 Å³ per atom, which is 26 meV per atom lower, and which the energy above the hull doesn't count."]}, "run_times": {"this_property": ["r²SCAN+rVV10 single point with electric field gradients (12 atoms, 90 k-points): 14 s on 16 vCPUs (Intel Xeon).", "r²SCAN+rVV10 single point (12 atoms, 90 k-points): 20 s on 16 vCPUs (Intel Xeon).", "Together these used 9.1 vCPU-minutes."]}}